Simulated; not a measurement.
{"formula": "CdS", "space_group": "F-43m", "property": "a dopant's or impurity's charge states, levels and formation energy", "of": {"defect": "Hf on Cd's site"}, "series": ["Guests on Cd's site in CdS (F-43m)", "Hf on Cd's site in different crystals"], "results": {"r²SCAN": {"method": {"name": "r²SCAN supercell at one k-point, searched from several starting structures in PBEsol, corrected for its size, and set against HSE06's band edges, with the energies of the states that are stable or nearly so from a larger supercell of 128 atoms", "program": "VASP 6.6.1 for the supercells and the alignment of the band edges, and our DFT code for the host's permittivities, gap in HSE06 and competing phases, with our own scripts for the search, the relaxations and the size correction", "known_error": "As it's run here, against 33 measured levels of 4d and 5d metals on a site (21 in Si or Ge), this method was 0.18 eV off on average, or 14% of the gap (35% at worst), and mostly too high, where guessing mid-gap is 26% off. Any that it didn't find in the gap (5) count as at its edge. That passed our mark. The tests of the method as it's run here weren't blind: the calculation, and our rules for which values count, were refined after results on those cases had been seen, though nothing was fitted to them. Formation energies were checked only for 8 interstitial 3d metals in Si, and were 0.43 eV (16%) from measured ones on average, and mostly too low.", "formation_energies": "They are VASP's, all raised by 0.04 eV, which is our DFT code's difference from it on single points at a charge of +2, each with its own elements. That is because VASP's PAW files here are lighter."}, "values": {"host_band_gap_in_HSE06_eV": 2.11, "stable_charges": [2, 1, 0], "further_charges_may_be_stable": true, "transition_levels": [{"charges": "+2/+1", "rests_on": "a hydrogen-like model with r²SCAN's band mass", "above_valence_band_eV": 2.0, "below_conduction_band_eV": 0.11, "kind": "shallow donor"}, {"charges": "+1/0", "rests_on": "a hydrogen-like model with r²SCAN's band mass", "above_valence_band_eV": 2.08, "below_conduction_band_eV": 0.03, "kind": "shallow donor"}], "formation_energy_with_fermi_level_at_valence_band_top_eV": {"+2": -2.18, "+1": -0.18, "0": 1.9}, "formation_energy_with_fermi_level_in_mid_gap_eV": -0.07, "growth_for_these_energies": {"favours_the_defect": "most", "chemical_potentials_from_elements_at_0_K_eV": {"Hf": -2.18, "Cd": 0.0}, "in_equilibrium_with": ["elemental Cd", "solid HfS₂ from the Materials Project"]}}, "bader_charges": {"method": "Bader's partition of r²SCAN's density in our DFT code, on VASP's structures and spins, in units of e. They are usually much smaller than formal charges.", "by_the_cell's_charge": {"+2": {"guest": 2.2, "atom_that_it_replaces": 0.94, "nearest_neighbours": [{"element": "S", "count": 4, "mean_charge": -1.04, "in_the_perfect_crystal": -0.94}]}}}, "second_code": {"method": "Our DFT code repeated the stable states in r²SCAN as single points on VASP's structures and spins, with its own PAW files and its own energies of the elements. It then searched each for a lower electronic state, with the spin free and the atoms held. The structures, the band edges, any change in a larger supercell and any hydrogen-like estimate are taken from the first calculation, so those aren't checked.", "formation_energy_from_the_elements_in_mid_gap": {"VASP_eV": -2.29, "dft_eV": -2.25, "difference_as_percent": 1.6}, "search_by_charge": {"+2": "It found no state more than 0.05 eV lower."}}}, "HSE06": {"method": {"name": "HSE06 supercell at one k-point, with the atoms relaxed from where r²SCAN left them after a search in PBEsol, and corrected for its size, with r²SCAN's changes of energy in a larger supercell of 128 atoms", "program": "Our DFT code, after the semilocal runs in VASP 6.6.1, with our own scripts for the search, the relaxations and the size correction", "known_error": "As it's run here, against 33 measured levels of 4d and 5d metals on a site (21 in Si or Ge), this method was 0.12 eV off on average, or 10% of the gap (32% at worst), and mostly too high, where guessing mid-gap is 26% off. Any that it didn't find in the gap (6) count as at its edge. That passed our mark. The tests of the method as it's run here weren't blind: the calculation, and our rules for which values count, were refined after results on those cases had been seen, though nothing was fitted to them."}, "values": {"host_band_gap_eV": 2.11, "stable_charges": [2, 1, 0], "further_charges_may_be_stable": true, "transition_levels": [{"charges": "+2/+1", "rests_on": "a hydrogen-like model with r²SCAN's band mass", "above_valence_band_eV": 2.0, "below_conduction_band_eV": 0.11, "kind": "shallow donor"}, {"charges": "+1/0", "rests_on": "a hydrogen-like model with r²SCAN's band mass", "above_valence_band_eV": 2.08, "below_conduction_band_eV": 0.03, "kind": "shallow donor"}]}}, "DD-RSH-CAM": {"method": {"name": "DD-RSH-CAM supercell at one k-point, with the atoms relaxed from where r²SCAN left them after a search in PBEsol, and corrected for its size, with r²SCAN's changes of energy in a larger supercell of 128 atoms", "program": "Our DFT code, after the semilocal runs in VASP 6.6.1, with our own scripts for the search, the relaxations and the size correction", "known_error": "As it's run here, against 31 measured levels of 4d and 5d metals on a site (21 in Si or Ge), this method was 0.17 eV off on average, or 13% of the gap (32% at worst), and mostly too high, where guessing mid-gap is 25% off. Any that it didn't find in the gap (6) count as at its edge. That passed our mark. It gave no value for 2 more. The tests of the method as it's run here weren't blind: the calculation, and our rules for which values count, were refined after results on those cases had been seen, though nothing was fitted to them."}, "values": {"host_band_gap_eV": 2.68, "stable_charges": [2, 1, 0], "further_charges_may_be_stable": true, "transition_levels": [{"charges": "+2/+1", "rests_on": "a hydrogen-like model with r²SCAN's band mass", "above_valence_band_eV": 2.57, "below_conduction_band_eV": 0.11, "kind": "shallow donor"}, {"charges": "+1/0", "rests_on": "a hydrogen-like model with r²SCAN's band mass", "above_valence_band_eV": 2.65, "below_conduction_band_eV": 0.03, "kind": "shallow donor"}]}}}, "agreement": "The functionals r²SCAN, HSE06 and DD-RSH-CAM agree that this defect can turn positive (a donor level), and that it is stable at a charge of +2, +1 and 0. A level counts here however deep it is, and needn't dope the crystal. Further charges may be stable in each. Of the levels that can be compared, (+2/+1) differs most: r²SCAN, HSE06 and DD-RSH-CAM make it shallow by the same hydrogen-like model, and differ by 1% of the gap. These results aren't independent: the hybrids start from r²SCAN's structures and spins, or from each other's, and try no other charge, and r²SCAN takes HSE06's band edges.", "formation_energy_from_the_elements_in_mid_gap": {"about": "The guest comes from its element at 0 K, and any atom that it replaces returns to its own, so no compound limits their chemical potentials. The Fermi level is in the middle of HSE06's gap, and each method has its own lowest charge there. The elements have r²SCAN's structures and magnetic orders in each method, but for weak moments and moves worth under 0.05 eV, and any change that r²SCAN found in a larger supercell is added in each. Unless it's noted otherwise, the r²SCAN and rev-vdW-DF2 values are VASP's, shifted by our DFT code's difference from it on single points in r²SCAN. The HSE06 value comes from the same code and supercells as its levels, with no dispersion forces. The rev-vdW-DF2 value comes from single points in VASP on r²SCAN's structures and spins, at each charge within 0.5 eV of the lowest in r²SCAN. HSE06's and rev-vdW-DF2's formation energies haven't been checked against measurements. HSE06's value rests on elemental Hf, and a hybrid is poorly suited to a metal with partly filled d bands.", "r²SCAN": {"program": "VASP, shifted towards our DFT code", "charge": 2, "energy_eV": -2.25}, "HSE06": {"program": "our DFT code", "charge": 2, "energy_eV": -2.21, "by_charge_with_fermi_level_at_valence_band_top_eV": {"+2": -4.32}}, "rev-vdW-DF2": {"program": "VASP, shifted towards our DFT code", "charge": 2, "energy_eV": -2.02}, "agreement": {"on_the_sign": "they agree", "spread_eV": 0.23, "spread_as_percent_of_the_mean_size": 11}}, "explaining_quantities": {"about": "These are for the first supercell, and the charges that came out stable, except those whose energy is only an estimate. Each functional relaxes from the last one's structure, and stops once it's predicted to gain under 8 meV more (16 in r²SCAN, after its first step), so distances may be a few hundredths of an Å off its own minimum, or still the last one's. One k-point can split bonds that should be equal, by as much as 6% for a soft centre in a narrow gap, and so a splitting of that size doesn't show a real distortion. A guest's move off its site may be false too. Orbitals are Kohn–Sham ones at the supercell's one k-point, which misses the band edges, and count from that functional's own valence-band top with no correction for the cell's charge, so they aren't transition levels. The nearest atoms needn't all be bonded.", "host_band_edges_on_r²SCAN's_structure_with_the_mean_potentials_aligned": {"r²SCAN": {"valence_band_top_eV": 0.0, "conduction_band_bottom_eV": 1.53}, "HSE06": {"valence_band_top_eV": -0.39, "conduction_band_bottom_eV": 1.72}}, "host_static_permittivity_in_r²SCAN_principal_values": [9.1, 9.1, 9.1], "r²SCAN": {"moments_and_shares": "within VASP's atomic spheres", "nearest_atoms_of_the_replaced_atom_Å": {"S": [2.54, 2.54, 2.55, 2.55]}, "by_charge": {"+2": {"no_atom_moved_in_this_functional": true, "nearest_atoms_Å": {"S": [2.42, 2.42, 2.42, 2.42]}, "guest_off_its_site_Å": 0.05, "largest_move_of_a_host_atom_Å": 0.16, "the_cell's_moment_μB": 0, "highest_filled_orbital": {"eV": -0.17, "percent_on_the_guest": 0}, "lowest_empty_orbital": {"eV": 2.3, "percent_on_the_guest": 10}}}}, "HSE06": {"moments_and_shares": "Hirshfeld's and Voronoi's, in our DFT code", "nearest_atoms_of_the_replaced_atom_Å": {"S": [2.54, 2.54, 2.55, 2.55]}, "by_charge": {"+2": {"no_atom_moved_in_this_functional": true, "nearest_atoms_Å": {"S": [2.42, 2.42, 2.42, 2.42]}, "guest_off_its_site_Å": 0.05, "largest_move_of_a_host_atom_Å": 0.16, "the_cell's_moment_μB": 0, "highest_filled_orbital": {"eV": -0.2, "percent_on_the_guest": 0}, "lowest_empty_orbital": {"eV": 2.91, "percent_on_the_guest": 5}}}}, "DD-RSH-CAM": {"moments_and_shares": "Hirshfeld's and Voronoi's, in our DFT code", "nearest_atoms_of_the_replaced_atom_Å": {"S": [2.54, 2.54, 2.55, 2.55]}, "by_charge": {"+2": {"no_atom_moved_in_this_functional": true, "nearest_atoms_Å": {"S": [2.42, 2.42, 2.42, 2.42]}, "guest_off_its_site_Å": 0.05, "largest_move_of_a_host_atom_Å": 0.16, "the_cell's_moment_μB": 0, "highest_filled_orbital": {"eV": -0.21, "percent_on_the_guest": 0}, "lowest_empty_orbital": {"eV": 3.52, "percent_on_the_guest": 5}}}}}, "structure": {"host": {"relaxed_in": "r²SCAN", "relaxed_by": "our DFT code", "cell": {"a": 5.878}, "sites": [["Cd", "4a", 0, 0, 0], ["S", "4c", 0.25, 0.25, 0.25]], "starting_structure": "a measured one from the Crystallography Open Database"}, "defect_in_r²SCAN": {"supercell_vectors_Å": [[-8.816, 0.0, 8.816], [0.0, 8.816, 8.816], [-8.816, 8.816, 0.0]], "the_16_nearest_atoms_from_the_guest_by_charge_Å": {"+2": [["S", 1.38, 1.43, 1.37], ["S", -1.38, 1.42, -1.38], ["S", 1.41, -1.37, -1.42], ["S", -1.42, -1.37, 1.41], ["Cd", 2.98, -2.94, 0.05], ["Cd", -0.07, -2.94, -3.0], ["Cd", -3.0, -2.94, -0.06], ["Cd", 0.06, -2.95, 2.99], ["Cd", 2.98, -0.01, 2.98], ["Cd", -2.99, 0.11, 2.98], ["Cd", -2.99, -0.01, -2.99], ["Cd", 2.99, 0.11, -3.0], ["Cd", 0.06, 3.03, -2.99], ["Cd", 2.98, 3.03, -0.08], ["Cd", -0.07, 3.04, 2.98], ["Cd", -3.0, 3.04, 0.06]]}}}, "notes": {"on all the methods": ["Charges from +2 to 0 were calculated, in a supercell of 54 atoms whose images lie 12.5 Å apart. There, at one mean-value k-point, away from Γ, VASP relaxed 14 defect structures with PBEsol, and then, with r²SCAN, the best at each charge that the defect held. A relaxation stops, often at its first step in the second functional, once it is predicted to gain under 4 meV more in the first or 8 meV in the second (16 after its first step), and that gain is counted. One that runs out of steps may have up to 50 meV left. The size correction (after Kumagai and Oba) uses a static permittivity of 9.1. Of the structures in PBEsol, 4 began from random distortions, at a charge of +2. Where PBEsol left other forms near the best there, the lowest few were relaxed in r²SCAN too. That stage found no clearly lower state that is counted.", "At a charge of +2, it has 4 S at 2.42 Å, where Cd had 4 S at 2.55 Å.", "Only the nearest neighbours are listed, so longer bonds may be left out.", "Every value leaves out spin–orbit coupling, which in r²SCAN narrows the host's gap by 0.02 eV (1%). It is strong in the 5d shell of Hf, so any level or spin that involves that shell is less sure.", "The host was relaxed with its symmetry kept. On a coarser k-mesh that both codes took, VASP's gap with the supercell's PAW files differs from our DFT code's in HSE06 by −0.006 eV (−0.3%), and in DD-RSH-CAM by +0.008 eV (+0.3%).", "DD-RSH-CAM's share of exact exchange comes from the electronic permittivity in r²SCAN, and wasn't made self-consistent. Fitted to the screening in the random-phase approximation on r²SCAN's bands, its inverse range is 1.23 Å⁻¹.", "The search can still miss a lower structure. In 91 settled defects of a random sample, twelve further random starting structures at each charge that they held lowered the least energy at some Fermi level by over 0.1 eV in 11, in r²SCAN's first supercell. The median of those falls was 0.4 eV (17% of the gap), and the largest 1.9 eV. Counting unstable charges too, 27 of 424 states fell by over 0.1 eV. This record's values include no such further random structures.", "To scale any error here, 0.1 eV is 4.7% of this crystal's gap in HSE06. The tests and other runs of ours that the methods' notes cite mostly used earlier builds of the programs."], "on r²SCAN": ["Aligned by the mean electrostatic potential, HSE06's valence-band top lies 0.39 eV below r²SCAN's, and its conduction-band bottom 0.19 eV above r²SCAN's, whose gap is 1.53 eV with the supercell's settings. Unless it is said below, a deep level stays put while those edges move, so its depth changes by that edge's shift.", "With r²SCAN, VASP also relaxed the states that are stable or nearly so in a larger supercell, of 128 atoms whose images lie 16.6 Å apart, and corrected them likewise. That changed their energies by 0.00 eV at +2. The results include those changes, while the structures are the first cell's. Any other charge takes the change of the nearest one that was repeated. Counting from the valence-band top, the first cell alone gave (+2/+1) shallow, about 0.11 eV from the conduction-band bottom by a hydrogen-like model; (+1/0) shallow, about 0.027 eV from the conduction-band bottom by a hydrogen-like model.", "The level (+2/+1) is shallow: no deeper state of its electron was found by a search that began in PBEsol, and a hydrogen-like model with a calculated band mass of 0.17 free-electron masses binds it by roughly 0.11 eV. The level (+1/0) is shallow: no deeper state of its electron was found by a search that began in PBEsol, and a hydrogen-like model with a calculated band mass of 0.17 free-electron masses binds it by roughly 0.027 eV.", "Where Hf has a partly filled d or f shell, its levels are less sure, since r²SCAN misplaces such a shell. No run was made at a negative charge, since the search stops where PBEsol shows no level of the defect's own for more electrons, so such a state isn't ruled out.", "With the Fermi level less than 1.09 eV above the valence-band top its energy is below zero, so it would form until it had pushed the Fermi level back.", "The chemical potentials rest on energies at 0 K in r²SCAN, by our DFT code, of the elements, the host and any competing phases, each relaxed within its symmetry and searched for lower magnetic states in small cells. Those phases were picked from lists of known and predicted crystals by earlier calculations and learned potentials' estimates, so one may have been missed. Unmeasured cells that seem to be only the host with a little of the guest weren't counted."], "on HSE06": ["Our DFT code then relaxed the perfect cell and two of the defect's structures in HSE06, on the same lattice. The perfect cell's atoms hardly moved. The valence-band top is the perfect cell's highest level, moved by HSE06's step from its k-point to the true top, and the gap of 2.1 eV is HSE06's by our DFT code.", "At each structure's end our DFT code searched for a lower electronic state, with the net spin free. The atoms were held in that search, so it can miss a state that is lower only once they have moved. For the states that count it found none more than 0.03 eV lower.", "With r²SCAN, VASP also relaxed the states that are stable or nearly so in a larger supercell, of 128 atoms whose images lie 16.6 Å apart, and corrected them likewise. That changed their energies by 0.00 eV at +2. HSE06 wasn't run in that cell, and its energies at those charges are given the same changes. Any other charge takes the change of the nearest one that was repeated.", "As the Fermi level rises through the gap, the defect's charge goes from +2 to +1, then 0. (+2/+1) is shallow: no deeper state of its electron was found, and a hydrogen-like model with a calculated band mass of 0.17 free-electron masses binds it by roughly 0.11 eV. (+1/0) is shallow: no deeper state of its electron was found, and a hydrogen-like model with a calculated band mass of 0.17 free-electron masses binds it by roughly 0.027 eV. No negative state was found to be stable in the gap.", "Counting from the valence-band top, the study from r²SCAN's energies, in the same gap, has (+2/+1) shallow, about 0.11 eV from the conduction-band bottom by a hydrogen-like model; (+1/0) shallow, about 0.027 eV from the conduction-band bottom by a hydrogen-like model.", "In HSE06 some of the charge is in a band at a charge of +1, so that state is left out.", "The defect's own relaxation in HSE06 gained 0.00 eV at +2.", "Where Hf has a partly filled d or f shell, its levels are less sure, since its starting structures and spins come from semilocal functionals, and a hybrid too can misplace such a shell. No run was made at a negative charge, since the search stops where PBEsol shows no level of the defect's own for more electrons, so such a state isn't ruled out.", "These further numbers aren't settled. A state at a charge of +1 isn't counted, since some of the charge is in a band. If it is counted, then by HSE06's own states, at +2 and +1, (+2/+1) lies 0.29 eV inside the conduction band. The energy of so spread an electron depends on the cell. At its one k-point, the perfect crystal's lowest empty level lies 0.92 eV above the conduction-band bottom, and the electron gains up to 0.10 eV by exchange with itself.", "A shallow level's depth isn't the hybrid's own, since the model takes the mass and permittivity that the study in r²SCAN used."], "on DD-RSH-CAM": ["Our DFT code then relaxed the perfect cell and two of the defect's structures in DD-RSH-CAM, on the same lattice. The perfect cell's atoms hardly moved. The valence-band top is the perfect cell's highest level, moved by DD-RSH-CAM's step from its k-point to the true top, and the gap of 2.7 eV is DD-RSH-CAM's by our DFT code. DD-RSH-CAM's share of exact exchange falls from 100% at short range to 18% at long range, which is the inverse of the crystal's electronic permittivity, and is half way between at 0.4 Å.", "At each structure's end our DFT code searched for a lower electronic state, with the net spin free. The atoms were held in that search, so it can miss a state that is lower only once they have moved. For the states that count it found none more than 0.03 eV lower.", "With r²SCAN, VASP also relaxed the states that are stable or nearly so in a larger supercell, of 128 atoms whose images lie 16.6 Å apart, and corrected them likewise. That changed their energies by 0.00 eV at +2. DD-RSH-CAM wasn't run in that cell, and its energies at those charges are given the same changes. Any other charge takes the change of the nearest one that was repeated.", "As the Fermi level rises through the gap, the defect's charge goes from +2 to +1, then 0. (+2/+1) is shallow: no deeper state of its electron was found, and a hydrogen-like model with a calculated band mass of 0.17 free-electron masses binds it by roughly 0.11 eV. (+1/0) is shallow: no deeper state of its electron was found, and a hydrogen-like model with a calculated band mass of 0.17 free-electron masses binds it by roughly 0.027 eV. No negative state was found to be stable in the gap.", "Counting from the valence-band top, the study from r²SCAN's energies, in HSE06's gap of 2.1 eV, has (+2/+1) shallow, about 0.11 eV from the conduction-band bottom by a hydrogen-like model; (+1/0) shallow, about 0.027 eV from the conduction-band bottom by a hydrogen-like model.", "In DD-RSH-CAM some of the charge is in a band at a charge of +1, so that state is left out.", "The defect's own relaxation in DD-RSH-CAM gained 0.00 eV at +2.", "Where Hf has a partly filled d or f shell, its levels are less sure, since its starting structures and spins come from semilocal functionals, and a hybrid too can misplace such a shell. No run was made at a negative charge, since the search stops where PBEsol shows no level of the defect's own for more electrons, so such a state isn't ruled out.", "These further numbers aren't settled. A state at a charge of +1 isn't counted, since some of the charge is in a band. If it is counted, then by DD-RSH-CAM's own states, at +2 and +1, (+2/+1) lies 0.12 eV inside the conduction band. The energy of so spread an electron depends on the cell. At its one k-point, the perfect crystal's lowest empty level lies 0.96 eV above the conduction-band bottom, and the electron gains up to 0.29 eV by exchange with itself.", "A shallow level's depth isn't the hybrid's own, since the model takes the mass and permittivity that the study in r²SCAN used."]}, "run_times": ["HSE06 single point, with a search for lower states, in our DFT code (54 atoms): 143 s on 8 vCPUs (AMD EPYC).", "HSE06 relaxation, with a search for lower states, in our DFT code, 3 runs (54 atoms): 67 to 702 s each on 8 vCPUs (AMD EPYC, Intel Xeon).", "HSE06 band edges of the host in our DFT code (2 atoms): 5 s on 16 vCPUs (AMD EPYC).", "DD-RSH-CAM single point, with a search for lower states, in our DFT code (54 atoms): 201 s on 8 vCPUs (AMD EPYC).", "DD-RSH-CAM relaxation, with a search for lower states, in our DFT code, 3 runs (54 atoms): 152 to 820 s each on 8 vCPUs (AMD EPYC, Intel Xeon).", "DD-RSH-CAM band edges of the host in our DFT code (2 atoms): 7 s on 16 vCPUs (AMD EPYC).", "HSE06 single point of a reference in our DFT code, 2 runs (2 atoms): 17 to 21 s each on 8 vCPUs (AMD EPYC).", "r²SCAN single point, with a search for lower states, in our DFT code, 2 runs (54 atoms): 43 to 61 s each on 8 vCPUs (AMD EPYC).", "r²SCAN single point of a reference in our DFT code, 2 runs (2 atoms): 5 s each on 8 vCPUs (AMD EPYC)."]}